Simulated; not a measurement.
{"formula": "LaPt2Ge2", "space_group": "P2_1/c", "property": "electric field gradients and quadrupole couplings", "method": {"name": "r²SCAN", "program": "dft", "known_error": "These runs use's own PAW data, which differ from the ground state's."}, "notes": ["The gradients are for atoms at rest. Vzz is the tensor's principal value of largest size. A coupling is the size of eQVzz/h, for the isotope's tabulated quadrupole moment Q (Stone, IAEA, INDC(NDS)-0833, 2021). A site's number counts its element's sites in the structure's order.", "Spin–orbit coupling is left out, which can move the gradients at and beside Pt. In our tests it moved some heavy elements' by next to nothing, and Bi's in Bi₂Se₃ by over half."], "caution": "Some of these results are doubtful; see the notes after them.", "structure": {"cell": {"a": 9.844, "b": 4.462, "c": 8.889, "beta": 90.95}, "sites": [["La", "4e", 0.2437, 0.2445, 0.1281], ["Pt", "4e", 0.1223, 0.7432, 0.3773], ["Pt", "4e", 0.4998, 0.6828, 0.1406], ["Ge", "4e", 0.0001, 0.7418, 0.1254], ["Ge", "4e", 0.3788, 0.6983, 0.3897]], "relaxed_in": "r²SCAN", "starting_structure": "a calculated one from the Materials Project"}, "values": {"sites": {"La": {"Vzz_1e21_V_per_m2": -3.4, "asymmetry": 0.44, "isotope": "139La", "quadrupole_coupling_size_MHz": 16.9, "highest_NQR_line_MHz": 3.55}, "Pt1": {"Vzz_1e21_V_per_m2": 2.02, "asymmetry": 0.29, "Vzz_axis": "towards a neighbouring Ge"}, "Pt2": {"Vzz_1e21_V_per_m2": 11.7, "asymmetry": 0.12, "Vzz_axis": "along a"}, "Ge1": {"Vzz_1e21_V_per_m2": -8.17, "asymmetry": 0.19, "isotope": "73Ge", "quadrupole_coupling_size_MHz": 38.7, "highest_NQR_line_MHz": 6.43}, "Ge2": {"Vzz_1e21_V_per_m2": 3.57, "asymmetry": 0.77, "isotope": "73Ge", "quadrupole_coupling_size_MHz": 16.9, "highest_NQR_line_MHz": 2.68}}}, "ground_state": {"method": "r²SCAN", "program": "dft", "energy_above_hull_meV_per_atom": 0, "magnetic_order": "none"}, "notes_on_the_results": {"notes": ["At Pt1, a coarser mesh of k-points changes the gradient by 8%.", "By Löwdin's projections in the DFT code, Pt1's d orbitals hold 8.93 electrons, and dxy + dx²−y² − (dxz + dyz)/2 − dz² is −0.01, with z along the axis of Vzz; Pt2's d orbitals hold 8.98 electrons, and dxy + dx²−y² − (dxz + dyz)/2 − dz² is −0.06, with z along the axis of Vzz. These counts move charge from anions to cations, so they compare only between sites with like neighbours, and to about 0.03 electron. A positive imbalance makes Vzz more positive, but uneven p orbitals, which aren't counted, often outweigh it.", "The gradient at Pt1 and Pt2 is what is left of large parts that cancel.", "At La, Ge1 and Ge2, a coarser mesh of k-points may change the gradient by up to a quarter, or by 0.04 × 10²¹ V/m² where it is small.", "We haven't compared a gradient at Pt1 and Pt2 with measurement, so the known error doesn't cover it."]}, "run_times": {"this_property": ["r²SCAN single point with electric field gradients (20 atoms, 500 k-points): 53 s on 16 vCPUs (AMD EPYC).", "r²SCAN single point with electric field gradients on a coarser k-mesh as a check (20 atoms, 240 k-points): 4.1 min on 4 vCPUs (Intel Xeon).", "r²SCAN single point (20 atoms, 240 k-points): 39 s on 16 vCPUs (AMD EPYC).", "Together these used 41 vCPU-minutes."]}}